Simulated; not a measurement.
{"formula": "Tl4SClF", "space_group": "P2_1/m", "property": "orbital make-up of the electronic states", "method": {"name": "r²SCAN+rVV10, with Löwdin's projections of the states", "program": "our DFT code", "known_error": "In our tests on 61 crystals, our DFT code and VASP agreed within 0.05 eV on a centre and 1 point on a share nine times in ten, but another choice of orbitals often changes a share by 10 to 60% of itself, and typically moves a centre by 0.1 eV, or by 0.3 for an early metal's d and 0.7 for a metal's p."}, "notes": ["Our DFT code projects the states on free atoms' orbitals, made orthogonal by Löwdin's method, and our own script averages over energy, so counts and shares are approximate.", "A shell's centre is the mean energy of the middle 80% of its filled states, over all its element's atoms, and its marks are the means around their 10% and 90% points. Its count includes its share of the bonds, so a formally empty shell has one too.", "What a shell has below the lowest energy that is counted, as in the 2s bands of N, O and F, is left out, so its count can be short.", "Energies are from the valence-band top, and states are counted down to −12 eV, or −17 for Tl 6s. A shell may have gaps between its marks, so its centre is a mean and needn't be a level. Weight in a distant band can pull a mark far out, and the centre too.", "The shares of the highest filled and the lowest empty state are means over any states that are degenerate with them. Those within 0.3 eV can differ, since a flatter band nearby can outweigh that state.", "The rest of the states lies in shells that aren't named, such as most elements' outer s, or in no orbital, as between the atoms.", "These states are calculated without spin–orbit coupling, which would split Tl 6p.", "The remaining notes are on the crystal's structure and ground state.", "Without spin–orbit coupling, the gap in r²SCAN+rVV10 of a halide of Tl or Pb is typically about 10% too narrow.", "With spin–orbit coupling a gap in r²SCAN+rVV10 is usually too narrow, so it needn't be nearer the real one than the gap without."], "structure": {"cell": {"a": 6.988, "b": 6.891, "c": 8.515, "beta": 108.45}, "sites": [["Tl", "2e", 0.0627, 0.25, 0.398], ["Tl", "2e", 0.0872, 0.25, 0.8834], ["Tl", "4f", 0.4525, 0.0131, 0.2622], ["S", "2e", 0.7747, 0.25, 0.5669], ["Cl", "2e", 0.718, 0.25, 0.0536], ["F", "2e", 0.296, 0.25, 0.6961]], "relaxed_in": "r²SCAN+rVV10", "starting_structure": "a calculated one from the Alexandria database"}, "values": {"filled_shells": {"Tl 6s": {"electrons_per_atom": 1.8, "centre_eV": -4.43, "lower_mark_eV": -6.5, "upper_mark_eV": -1.0}, "Tl 6p": {"electrons_per_atom": 0.8, "centre_eV": -3.38, "lower_mark_eV": -6.8, "upper_mark_eV": -0.9}, "S 3p": {"electrons_per_atom": 4.6, "centre_eV": -1.62, "lower_mark_eV": -4.8, "upper_mark_eV": -0.5}, "Cl 3p": {"electrons_per_atom": 5.4, "centre_eV": -2.92, "lower_mark_eV": -4.6, "upper_mark_eV": -1.8}, "F 2p": {"electrons_per_atom": 5.6, "centre_eV": -4.7, "lower_mark_eV": -6.2, "upper_mark_eV": -3.0}}, "shares_within_0.3_eV_of_the_valence_band_top_percent": {"S 3p": 51, "Tl 6s": 28, "Tl 6p": 11, "Cl 3p": 7, "F 2p": 2, "the rest": 1}, "shares_within_0.3_eV_of_the_conduction_band_bottom_percent": {"Tl 6p": 80, "Tl 6s": 4, "Cl 3p": 3, "S 3p": 3, "F 2p": 2, "the rest": 10}, "shares_of_the_highest_filled_state_percent": {"S 3p": 52, "Tl 6s": 28, "Tl 6p": 10, "Cl 3p": 8, "F 2p": 1, "the rest": 1}, "shares_of_the_lowest_empty_state_percent": {"Tl 6p": 82, "Tl 6s": 4, "S 3p": 3, "F 2p": 1, "Cl 3p": 1, "the rest": 9}}, "ground_state": {"method": "r²SCAN+rVV10", "program": "our DFT code", "energy_above_hull_meV_per_atom": 69, "magnetic_order": "none"}, "run_times": {"this_property": ["Our DFT code, r²SCAN+rVV10 single point with density of states (14 atoms, 48 k-points, 504-point k-mesh for the density of states): 33 s on 16 vCPUs (Intel Xeon)."]}}